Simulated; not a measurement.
{"formula": "RbBO2", "space_group": "R-3c", "property": "the formation energy and the cohesive energy", "method": {"name": "the RPA on formation and cohesion, starting from the crystal as relaxed in r²SCAN", "program": "VASP 6.6.1", "as_run": ["VASP calculated the energy by the RPA, with exact exchange, on r²SCAN's orbitals, for the structure that r²SCAN relaxed, and moved no atom."], "by_quantity": ["formation energy: RPA"], "in_general": "Exact exchange plus correlation in the random-phase approximation (RPA), on r²SCAN's orbitals, for the relaxed crystal, its elements and most free atoms, without vibrations. It takes metals and magnets. In our tests it missed 41 measured formation enthalpies by 0.05 eV per atom on average, and r²SCAN by 0.07. Twelve light insulators' cohesive energies were 0.1 to 0.4 eV per atom below the measurements in Goldzak et al. (2022). VASP gives the exchange and correlation energies. In a second check, our DFT code repeats them for the crystal and most elements, but no free atom. Our own scripts combine and extrapolate runs with several cutoffs, k-meshes, boxes and frozen cores.", "caveats": ["In our tests the RPA bound most nonmagnetic oxides and fluorides too weakly, usually by under 0.1 eV per atom, and at worst by about 0.2.", "The error is judged from the changes with the k-mesh and from tests against a second program. It leaves out the RPA's own error.", "The RPA's orbitals, r²SCAN's and not PBEsol's, were chosen here partly because they matched measured energies and volumes slightly better, in tests that may have included this crystal."]}, "notes": ["VASP calculated the energy by the RPA, with exact exchange, on r²SCAN's orbitals, for the structure that r²SCAN relaxed, and moved no atom.", "The error is judged from the changes with the k-mesh and from tests against a second program. It leaves out the RPA's own error. Between two forms of one formula the elements cancel, which usually leaves an error of 0.01 to 0.025 eV per atom. The calculations went as far as 16 k-points for RbBO₂, with reduced cutoffs on the finest mesh."], "values": {"formation_energy_by_the_RPA_in_eV_per_atom": -2.49, "cohesive_energy_by_the_RPA_in_eV_per_atom": null}, "structure": {"cell": {"a": 13.178, "c": 7.719}, "sites": [["Rb", "18e", 0.4388, 0, 0.25], ["B", "18e", 0.1097, 0, 0.25], ["O", "18e", 0.2096, 0, 0.25], ["O", "18e", 0.8952, 0, 0.25]], "relaxed_in": "r²SCAN", "starting_structure": "a measured one from the Crystallography Open Database"}, "notes_on_the_results": {"notes": ["Formation energy by the RPA: −2.49 ± 0.03 eV per atom, from bcc Rb (space group Im-3m), α-rhombohedral B (space group R-3m) and O₂ molecules, whose energies were found beforehand. Solid Rb and B are as r²SCAN+rVV10 relaxed them.", "r²SCAN itself gives a formation energy of −2.440 eV per atom. In our tests the RPA bound most nonmagnetic oxides and fluorides too weakly, usually by under 0.1 eV per atom, and at worst by about 0.2.", "There is no cohesive energy by the RPA, since this set-up has no energy for a free atom of Rb. r²SCAN itself gives a cohesive energy of 5.60 eV per atom."], "on_the_method": {"uncertainty_of_the_calculation": {"formation energy": "0.03 eV per atom"}}}, "run_times": {"this_calculation": ["Choice of k-meshes: 1 s on 4 vCPUs (Intel Xeon).", "VASP, r²SCAN ground state, 4 runs (24 atoms): from 51 s (2×2×2 k-mesh) to 6.2 min (6×6×6 k-mesh) on 16 vCPUs, summing to 10 min.", "VASP, RPA@r²SCAN total energy with its ground state (24 atoms, 2 k-points, 540 eV cutoff, all bands, 360 eV response cutoff): 2.5 h on 32 vCPUs (AMD EPYC).", "VASP, RPA@r²SCAN total energy at reduced cutoffs with its ground state (24 atoms, 2 k-points, 400 eV cutoff, bands to 220 eV, 150 eV response cutoff): 7.8 min on 16 vCPUs (Intel Xeon).", "VASP, RPA@r²SCAN total energy at reduced cutoffs with its ground state, 2 runs (24 atoms, 400 eV cutoff, bands to 220 eV, 150 eV response cutoff): 33 min (2×2×2 k-mesh) and 1.8 h (16 k-points) on 32 vCPUs.", "Together these used 160 vCPU-hours."]}}